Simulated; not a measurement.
{"formula": "CaCu2F12", "space_group": "P-4m2", "property": "spin–orbit splittings at the band edges", "method": {"name": "r²SCAN with spin–orbit coupling", "program": "dft", "known_error": "In our tests on 11 semiconductors with no atom heavier than tellurium, r²SCAN's split-off energies were typically 5% under the measured ones (in Carrier and Wei, arXiv:cond-mat/0403409), while its gaps are usually too narrow, and its spin splittings have had only one test against measurement (Sakano et al., arXiv:1205.3005)."}, "notes": ["The bands, and so the gap, were made self-consistent with spin–orbit coupling, with no atom moved.", "The remaining notes are on the crystal's structure and ground state.", "In our tests on oxides and fluorides of Cu or Ag that is beyond divalent, the gap in r²SCAN+rVV10 was typically 45 to 65% narrower than HSE06's, which may itself be too wide."], "values": {"r²SCAN_gap_without_the_coupling_eV": 0.61, "r²SCAN_gap_with_the_coupling_eV": 0.6, "valence_top_at": "Γ", "conduction_bottom_at": "Γ", "valence_spin_splitting_meV": 0, "valence_spin_splitting_coefficient_α_eV_Å": "under 0.05", "conduction_spin_splitting_meV": 0, "conduction_spin_splitting_coefficient_α_eV_Å": "under 0.05"}, "structure": {"cell": {"a": 5.681, "c": 6.094}, "sites": [["Ca", "1a", 0, 0, 0], ["Cu", "2g", 0, 0.5, 0.2513], ["F", "2g", 0, 0.5, 0.5362], ["F", "2g", 0, 0.5, 0.9607], ["F", "8l", 0.211, 0.2721, 0.2427]], "relaxed_in": "r²SCAN+rVV10", "starting_structure": "a guess, made by putting other elements into another crystal's structure, and relaxing or resizing it with learned potentials"}, "ground_state": {"method": "r²SCAN+rVV10", "program": "dft", "energy_above_hull_meV_per_atom": 150, "magnetic_order": "none"}, "notes_on_the_results": {"notes": ["Without the coupling, neither edge is a threefold level that lies clear of the other bands, so no split-off energy is given.", "Spins at the valence edge: the band's two branches lie within 1 meV of each other. Near Γ they have no splitting that is linear in k, or one with a coefficient under 0.05 eV Å.", "Spins at the conduction edge: the band's two branches lie within 1 meV of each other. Near Γ they have no splitting that is linear in k, or one with a coefficient under 0.05 eV Å."]}, "run_times": {"this_property": ["r²SCAN single point, 2 runs (15 atoms): 11 s (48 k-points) and 17 s (192 k-points) on 4 vCPUs (AMD EPYC).", "r²SCAN single point with band energies (15 atoms, 108 k-points, bands at 88 k-points): 10 s on 16 vCPUs (AMD EPYC).", "r²SCAN single point with band energies (15 atoms, 108 k-points, bands at 28 k-points): 20 s on 4 vCPUs (AMD EPYC).", "r²SCAN+SOC single point with band energies (15 atoms, 5×5×5 k-mesh, with a search for the band edges over many further k-points): 25 s on 16 vCPUs (AMD EPYC).", "Together these used 13 vCPU-minutes."]}}